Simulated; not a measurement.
{"fragment": "MoP(PF3)3", "formula": "MoP4F9", "face": "β-Mo₂N(001)", "about": "Part of a network of reactions for the thermal atomic layer deposition of Mo2N on itself. The slab was cut from the crystal at rev-vdW-DF2's lattice (a = 4.244, c = 7.987 Å), and is 10.3 Å thick, with its lowest 67% of atoms held and Mo and N outermost. In rev-vdW-DF2 it had the lowest surface energy of 12 endings with the film's own formula, of 8 low-index faces that aren't polar, each in its smallest cell. In rev-vdW-DF2's tests of this slab with Cl, CO and an adatom, a finer k-mesh than the energies' moved an energy of adsorption by up to 0.03 eV (1.3%), a wider cell (where the site was the same) by 0.01 eV (0.4%), and more held layers by 0.01 eV (0.6%), where the percentages are of those energies' mean size. In rev-vdW-DF2 3.5% of the bulk crystal's phonon modes are imaginary, down to 125i cm⁻¹, so it may distort, though this slab didn't. By that functional's static energies this ending would take up more N wherever the film is stable, so a lone fragment here binds to a face that would probably be partly covered. Vibrations are taken on a rigid slab, so by the reduced mass the stretch of a bond to one of its N, other than H's, can be a quarter or more too low. The film is taken to be this form of the crystal, though it may grow in another, or be amorphous.", "method": "Plane-wave PAW DFT. rev-vdW-DF2 made the structures and vibrations, from starts that learned potentials proposed, and r²SCAN+rVV10, optB88-vdW and RPBE are single points on those structures. optB88-vdW is close kin to rev-vdW-DF2, so their agreement shows little, and RPBE has no dispersion, so it binds large fragments too weakly. A star marks what is adsorbed. Each fragment is alone in its cell on a clean face, where a film that grows is crowded and rough. Energies are electronic, with no zero-point energy unless they say so. The slab is Mo108N54, with its lowest 108 atoms held, in a cell of 1.62 nm² by 27.5 Å, with a dipole correction. Its k-mesh is 2×2 shifted for structures and 2×2 shifted for energies, which are extrapolated from a Gaussian smearing of 0.2 eV. Each energy had a search for lower electronic states. rev-vdW-DF2's also tested for a magnet, and the other methods have spin only where it found one. Free molecules and solids were relaxed in rev-vdW-DF2 too, in cells and meshes of their own, and each method has one cutoff for them and the slab. Atoms count as bonded within 1.22 times the sum of their covalent radii plus 0.1 Å, and hollows of different stacking aren't told apart. Wavenumbers are with the slab held still, so by the reduced mass the stretch of a bond to one of its atoms is too low, by up to about half where that atom is much the lighter.", "search": "The learned potential PET-MAD relaxed 112 starts, which were made by docking it at random sites. It then tried 96 changes to the lowest. Another learned potential relaxed 144 more starts. DFT relaxed 5 of the proposed structures.", "known_errors": ["Against 9 binding energies of H, O and small molecules on Ru, Rh and Ir, derived from measurements, the mean absolute error was 0.33 eV (29% of the mean size) in rev-vdW-DF2, 0.49 (43%) in r²SCAN+rVV10, 0.33 (29%) in optB88-vdW and 0.29 (25%) in RPBE. In rev-vdW-DF2, all of them were too strong. RPBE's error is mostly that of NH₃ and two alkanes, which it binds too weakly or not at all. In rev-vdW-DF2, 7 differences between them of over 0.2 eV (0.61 on average) were 25% off, and 100% had the right sign. So rev-vdW-DF2 missed our pass mark (0.2 eV and 25%, with differences under 50% off and 85% right in sign). Trends between faces are barely tested. No measured case had a halogen, a precursor or a large ligand, or was on Mo or a compound.", "In all 26 whole reactions that were checked against tabulated enthalpies (of metal halides, carbonyls and RuO₄), all four methods put the way from the gaseous precursor to the film too far uphill, by a mean 1.6 to 1.9 eV a molecule (47% to 57% of the mean size). Their spread doesn't show this error, and how it's shared among the steps is unknown.", "A random 75 early fragments were searched again, about three times as hard and from another seed. In rev-vdW-DF2 that found a state over 0.1 eV lower (3% of a mean formation energy) in 6 of them, by at most 0.8 eV. The larger ones among them had had about 50 to 65 starts on PET-MAD, where later ones have 112."], "first_starts_that_became_something_else_on_PET-MAD": {"Mo(PF2)P(PF3)2* + F*": 19, "Mo(PF2)PF(PF3)2*": 9, "Mo(PF2)2PF(PF3)* + F*": 6, "Mo(PF2)2P(PF3)* + 2 F*": 5, "others": 37}, "formation_energy_eV": {"reaction": "Mo(solid) + 9 HF(g) + 4 PH3(g) → MoP(PF3)3* + 10.5 H2(g)", "rev-vdW-DF2": -9.77, "r²SCAN+rVV10": -10.86, "optB88-vdW": -10.24, "RPBE": -6.43, "range": "4.43 eV, 48% of their mean size (1.09 eV without RPBE)", "signs": "agree"}, "in_rev-vdW-DF2": {"bonded": "Mo to 4 Mo and 1 N; P to 4 Mo", "bonds_to_the_slab_Å": {"Mo1–N(s)": [2.07], "Mo1–Mo(s)": [2.89, 2.91, 3.06, 3.11], "P14–Mo(s)": [2.5, 2.52, 2.56, 2.65]}, "own_bonds_Å": {"Mo1–P3": 2.31, "F2–P3": 1.6, "P3–F4": 1.61, "P3–F5": 1.63, "Mo1–P7": 2.33, "F6–P7": 1.58, "P7–F8": 1.59, "P7–F9": 1.59, "Mo1–P11": 2.33, "F10–P11": 1.59, "P11–F12": 1.59, "P11–F13": 1.58, "Mo1–P14": 2.65}, "bader_charge_e": -1.03, "bader_charges_e": {"Mo1": 0.62, "F2": -0.79, "P3": 1.97, "F4": -0.82, "F5": -0.82, "F6": -0.79, "P7": 2.18, "F8": -0.81, "F9": -0.81, "F10": -0.81, "P11": 2.19, "F12": -0.81, "F13": -0.79, "P14": -0.75}, "work_function_eV": {"clean": 4.16, "with_it": 5.05}, "d_band_centre_of_the_bonded_atoms_when_clean_eV": -0.31, "largest_move_of_a_slab_atom_Å": 0.28, "wavenumbers_cm-1": "22 27 33 36 37 41 49 71 78 88 99 142 180 184 192 198 204 205 239 261 273 288 294 316 339 344 351 357 369 374 480 482 491 671 731 760 773 782 786 791 796 840", "structure_Å": "Mo1 0.00 0.00 1.78; F2 -1.42 1.78 4.24; P3 -1.48 1.55 2.66; F4 -3.08 1.37 2.62; F5 -1.53 3.14 2.33; F6 -0.84 -1.51 4.74; P7 -1.04 -1.55 3.17; F8 -0.78 -3.11 2.99; F9 -2.63 -1.64 3.19; F10 3.11 0.57 3.13; P11 1.57 0.94 3.23; F12 1.76 2.52 3.23; F13 1.45 0.77 4.80; P14 1.83 -1.85 1.25; Mo(s) -0.12 2.27 -0.34; Mo(s) -0.12 -1.96 -0.34; N(s) -0.14 0.18 -0.28; Mo(s) -2.31 0.15 -0.23; Mo(s) 2.11 0.15 -0.22; Mo(s) 4.00 -1.95 -0.26; Mo(s) 1.96 -3.93 -0.22"}, "doubts": ["Some of these results are doubtful; see the notes after them."], "notes_on_the_results": {"doubts": ["In DFT 1 of its 5 starts didn't stay whole, and the lowest of those became Mo(PF)P(PF3)2* + 2 F*, so this minimum may be a high and short-lived one, whose energy is no guide to how strongly the face binds it."]}, "run_times": ["a search for a fragment's poses with the learned potential PET-MAD (176 atoms): 2,271 s on 16 vCPUs (AMD EPYC).", "relaxations with a learned potential, and not DFT (176 atoms): 55 s on one shared H100.", "rev-vdW-DF2 relaxation of a slab, 6 runs (162 to 176 atoms): 446 to 1,181 s each on 16 vCPUs (AMD EPYC, Intel Xeon).", "rev-vdW-DF2 single point on a slab, with a search for lower electronic states, 3 runs (162 to 176 atoms): 73 to 807 s each on 16 vCPUs (AMD EPYC, Intel Xeon).", "r²SCAN+rVV10 single point on a slab, with a search for lower electronic states, 2 runs (162 to 176 atoms): 229 to 324 s each on 16 vCPUs (AMD EPYC, Intel Xeon).", "optB88-vdW single point on a slab, with a search for lower electronic states, 2 runs (162 to 176 atoms): 88 to 105 s each on 16 vCPUs (AMD EPYC, Intel Xeon).", "RPBE single point on a slab, with a search for lower electronic states, 2 runs (162 to 176 atoms): 68 to 102 s each on 16 vCPUs (AMD EPYC).", "rev-vdW-DF2 force constants of an adsorbate by finite differences in the DFT code, 3 runs (176 atoms): 1,671 to 1,708 s each on 16 vCPUs (AMD EPYC)."]}